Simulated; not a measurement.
{"formula": "RbSb", "space_group": "P2_12_12_1", "property": "relaxed structure and ground state", "method": {"name": "revPBE", "program": "dft", "in_general": "The crystal is relaxed with density functional theory in a plane-wave PAW code, using revPBE, a GGA functional, with spin. DFT starts from a learned potential's guess (PET-MAD or PET-OMat) where that lies near the starting structure, and from the starting structure too where the guess goes far. A few collinear magnetic orders are tried wherever a moment survives, and the relaxation keeps the starting symmetry unless such an order lowers it. All this is at 0 K, for perfectly ordered crystals, without zero-point energy, spin–orbit coupling, a Hubbard U or long-range dispersion forces."}, "values": {"volume_Å3_per_atom": 47.82, "density_g_per_cm3": 3.6, "formation_energy_eV_per_atom": -0.434, "band_gap_eV": 0.57, "least_direct_gap_eV": 0.57, "magnetic_order": "none"}, "structure": {"cell": {"a": 7.49, "b": 7.682, "c": 13.298}, "sites": [["Rb", "4a", 0.0978, 0.0996, 0.4197], ["Rb", "4a", 0.1652, 0.3598, 0.7951], ["Sb", "4a", 0.0911, 0.5586, 0.5359], ["Sb", "4a", 0.1675, 0.1769, 0.1145]], "relaxed_in": "revPBE", "starting_structure": "a measured one from the Crystallography Open Database", "before_relaxation": {"space_group": "P2_12_12_1", "cell": {"a": 7.197, "b": 7.315, "c": 12.815}, "sites": [["Rb", "4a", 0.0926, 0.1028, 0.4169], ["Rb", "4a", 0.1744, 0.3443, 0.7866], ["Sb", "4a", 0.0897, 0.5551, 0.5341], ["Sb", "4a", 0.174, 0.1701, 0.1194]]}}, "measured": ["Measured at an unlisted temperature: a = 7.197 Å, b = 7.315 Å and c = 12.815 Å (Zeitschrift für Naturforschung B 34, 1678, 1979; COD 7221396). The relaxed volume is 13.4% larger. In the measured cell, the relaxed fractional coordinates put every atom within 0.18 Å of its measured place."], "notes_on_the_results": {"notes": ["Relaxed RbSb: space group P2_12_12_1, 16 atoms in the primitive cell, 47.82 Å³ per atom, 3.60 g/cm³", "Neighbours: Rb1 has 7 Sb at 3.78 to 4.43 Å and 6 Rb at 4.28 to 4.89 Å [1 more Sb at 4.88 Å]. Rb2 has 7 Sb (5 at 3.74 to 3.96 and 2 at 4.47 Å) and 6 Rb at 4.28 to 4.81 Å [1 more Sb at 4.93 Å]. Sb1 has 2 Sb at 2.91 and 2.93 Å (116° apart) and 6 Rb at 3.74 to 4.03 Å [1 more Rb at 4.43 Å]. Sb2 has 2 Sb at 2.91 and 2.93 Å (112° apart) and 7 Rb at 3.78 to 4.47 Å [2 more Rb at 4.88 to 4.93 Å].", "Formation energy: −0.434 eV per atom, from bcc Rb (space group Im-3m) and rhombohedral Sb (space group R-3m).", "Magnetism: no moments survive from a start with parallel spins.", "Band gap (revPBE): 0.57 eV, direct, at Γ."]}, "run_times": {"this_calculation": ["revPBE single point (16 atoms, 18 k-points, spin-polarised): 43 s on 4 vCPUs (Intel Xeon).", "revPBE relaxation, 2 runs (16 atoms): 14 s (75 k-points, 2 steps) and 71 s (36 k-points, 7 steps) on 16 vCPUs.", "revPBE single point with band energies (16 atoms, 36 k-points, bands at 66 k-points): 30 s on 16 vCPUs (AMD EPYC).", "revPBE single point with band energies (16 atoms, 36 k-points, bands at 4 k-points): 36 s on 4 vCPUs (Intel Xeon).", "Together these used 36 vCPU-minutes."]}}